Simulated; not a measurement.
{"formula": "ZrAu2", "space_group": "I4/mmm", "property": "Bader charges", "method": {"name": "r²SCAN, with Bader's analysis of the density", "program": "our DFT code", "known_error": "In our tests on over 100 crystals, our DFT code's and VASP's mean charges of an element differed by 0.01 e in the median, and by about 0.3 e at most, in perchlorates, where our DFT code's match a calculation with all the electrons."}, "notes": ["A Bader charge is not an oxidation state: in a salt it's usually smaller, and in an alloy it also counts how the atoms share the space.", "Our own script averages the atoms' charges, and gives any maximum of the density on a bond between two like atoms of a non-metal or metalloid to those atoms.", "Electrons between the atoms, as in an electride, count as an atom's unless the density has a maximum there.", "The values leave out spin–orbit coupling."], "caution": "The crystal's structure or ground state is in some doubt; see the notes after the results.", "structure": {"cell": {"a": 3.573, "c": 8.82}, "sites": [["Zr", "2a", 0, 0, 0], ["Au", "4e", 0, 0, 0.3317]], "relaxed_in": "r²SCAN", "starting_structure": "a calculated one from the Materials Project"}, "values": {"mean_charges_e": {"Zr": 1.78, "Au": -0.89}, "mean_basin_volumes_Å3": {"Zr": 13.5, "Au": 21.4}}, "ground_state": {"method": "r²SCAN", "program": "our DFT code", "energy_above_hull_meV_per_atom": 0, "magnetic_order": "antiferromagnetic", "kind_of_order_is_decided_in_this_method": false}, "notes_on_the_results": {"notes": ["The remaining notes are on the crystal's structure and ground state.", "The magnetic order is undecided, since the lowest states are too close to rank with confidence. DFT often gives a metal weak moments that the real one lacks, so this one's may not be real."]}, "run_times": {"this_property": ["Our DFT code, r²SCAN single point with Bader charges (6 atoms, 2,000 k-points, spin-polarised): 18 s on 16 vCPUs (AMD EPYC)."]}}